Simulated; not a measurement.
{"formula": "CuAuGa2O4", "space_group": "P-6m2", "property": "point defect", "of": {"defect": "N on O's site", "site": ["O", "2h", "1/3", "2/3", 0.3236]}, "method": {"name": "DD-RSH-CAM supercell at one k-point, with the atoms held where r²SCAN left them after a search in PBEsol, and corrected for its size", "program": "VASP 6.6.1, with our DFT code for the band gap and the permittivities, and pydefect 0.10.1 for the correction", "known_error": "Four deep acceptors' levels were 0.4 to 1.2 eV deeper than measured."}, "notes": ["Charges from +1 to −1 were calculated, in a supercell of 96 atoms whose images lie 10.3 Å apart. There, at one mean-value k-point, away from Γ, VASP relaxed nine defect structures with PBEsol, and then, with r²SCAN, the best at each charge that the defect held. A relaxation stops, often at its first step in the second functional, once it is predicted to gain under 4 meV more in the first or 8 meV in the second, and that gain is counted. One that runs out of steps may have up to 50 meV left. The size correction (after Kumagai and Oba) uses a static permittivity of 8.1 to 12.3 by axis. Of two sites it is on the one that is lowest at a charge of −1, by 0.21 eV in PBEsol. Its other charges were started only there, and on another site its levels may differ.", "The remaining notes are on the crystal's structure and ground state.", "r²SCAN binds monovalent Cu in oxides too weakly against divalent Cu and the metal, by about 0.1 eV for each Cu atom in our test against measurement. So it makes Cu₂O unstable against CuO and Cu, though the real one is stable.", "r²SCAN puts Cu's and Ag's filled d levels too high, so such a compound's gap is typically 0.8 to 1.5 eV too narrow, and can close."], "caution": "Some of these results are doubtful; see the notes after them.", "structure": {"cell": {"a": 2.986, "c": 11.879}, "sites": [["Cu", "1a", 0, 0, 0], ["Au", "1d", "1/3", "2/3", 0.5], ["Ga", "2i", "2/3", "1/3", 0.2402], ["O", "2g", 0, 0, 0.1556], ["O", "2h", "1/3", "2/3", 0.3236]], "relaxed_in": "r²SCAN", "starting_structure": "a calculated one from the Open Quantum Materials Database"}, "values": {"stable_charges": null, "transition_levels": null}, "ground_state": {"method": "r²SCAN", "program": "our DFT code", "energy_above_hull_meV_per_atom": 77, "magnetic_order": "none"}, "notes_on_the_results": {"notes": ["VASP then ran DD-RSH-CAM on three of the defect's structures and on the perfect cell, with the atoms held. Those are the states that were stable in r²SCAN or might become so, and the hybrid hasn't tested any other charge. The valence-band top is the perfect cell's highest level, moved by r²SCAN's step from its k-point to the true top, and the gap of 1.9 eV is DD-RSH-CAM's by our DFT code. These values leave out spin–orbit coupling, which narrows the ground state's gap by 0.09 eV. DD-RSH-CAM's share of exact exchange falls from 100% at short range to 15% at long range, which is the inverse of the crystal's electronic permittivity, and is half way between at 0.3 Å. Where a band edge is made of d levels whose shell isn't full, DD-RSH-CAM's gap can be far too wide: by 1 to 3 eV in the monoxides from MnO to NiO (Liu et al., 2020, J. Phys.: Condens. Matter 32, 015502). In our tests it is 0.7 eV too wide in TiO₂, whose shell is empty, and in LiCoO₂, whose cobalt has no moment, it is 6.5 eV where HSE06 gives 4.2. In our tests DD-RSH-CAM gives Cu₂O its measured gap, but makes those of CuCl, CuBr and CuI 0.5 to 0.8 eV too wide.", "Its levels in DD-RSH-CAM aren't settled, since at a charge of +1 and 0 a carrier has a wide orbital, which in so small a cell gains up to 0.3 eV too much by exchange with itself.", "Counting from the valence-band top, the study from r²SCAN's energies, in HSE06's gap of 1.5 eV, has (0/−1) at 0.13 eV. That puts (0/−1) 1.36 eV below HSE06's conduction-band bottom.", "These further numbers aren't settled. By DD-RSH-CAM's own states, at +1, 0 and −1, (+1/0) lies 0.03 eV above the valence-band top, and (0/−1) lies 0.74 eV above the valence-band top. The energy of so spread a hole depends on the cell. At its one k-point, the perfect crystal's highest filled level lies 0.10 eV below the valence-band top, and the hole gains up to 0.27 eV by exchange with itself."]}, "run_times": {"this_property": ["Our DFT code, r²SCAN DFPT permittivity and Born charges with their ground state (8 atoms, 243 k-points, further k-points of its own for the field's response): 24 s on 4 vCPUs (AMD EPYC).", "Our DFT code, RPA@r²SCAN dielectric matrix at one q-point with its ground state (8 atoms, 9 k-points, 823 empty bands, 150 eV screening cutoff): 27 s on 4 vCPUs (Intel Xeon).", "Our DFT code, DD-RSH-CAM single point (8 atoms, 243 k-points): 37 s on 16 vCPUs (Intel Xeon).", "Our DFT code, DD-RSH-CAM's screened stand-in single point with band energies (8 atoms, 243 k-points, bands at 2 k-points): 62 s on 16 vCPUs (Intel Xeon).", "Our DFT code, r²SCAN single point (8 atoms, 128 k-points): 10 s on 4 vCPUs (Intel Xeon).", "Our DFT code, HSE06 single point with band energies (8 atoms, 243 k-points, bands at 2 k-points): 48 s on 16 vCPUs (Intel Xeon).", "Our DFT code, r²SCAN single point with band energies (8 atoms, 300 k-points, bands at 4 k-points): 9 s on 4 vCPUs (Intel Xeon).", "Our DFT code, r²SCAN DFPT Γ-point phonons, permittivity and Born charges with their ground state (8 atoms, 243 k-points, further k-points of its own for the field's response): 52 s on 16 vCPUs (Intel Xeon).", "pydefect, finite-size charge corrections, 11 runs: 2 to 4 s each on 4 vCPUs (Intel Xeon), summing to 34 s.", "Its runs, timed or not, include those on the perfect crystal, and the semilocal search for the defect's structures."]}}